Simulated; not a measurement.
{"formula": "Ag2Al2TeS3", "space_group": "C2", "property": "point defect", "of": {"defect": "F on Te's site"}, "method": {"name": "r²SCAN supercell at one k-point, searched from several starting structures in PBEsol, corrected for its size, and set against HSE06's band edges", "program": "VASP 6.6.1, with our DFT code for the band edges and the permittivity, and pydefect 0.10.1 for the correction"}, "notes": ["Charges from +1 to −3 were calculated, in a supercell of 48 atoms whose images lie 10.7 Å apart. There, at one mean-value k-point, away from Γ, VASP relaxed 20 defect structures with PBEsol, and then, with r²SCAN, the best at each charge that the defect held. A relaxation stops, often at its first step in the second functional, once it is predicted to gain under 4 meV more in the first or 8 meV in the second, and that gain is counted. One that runs out of steps may have up to 50 meV left. The size correction (after Kumagai and Oba) uses a static permittivity of 8.0 to 8.7 by axis.", "F₂ is taken as no richer than at 1000 K and 1 bar, and all else is at 0 K.", "The remaining notes are on the crystal's structure and ground state.", "r²SCAN puts Cu's and Ag's filled d levels too high, so such a compound's gap is typically 0.6 to 1.1 eV too narrow, and can close."], "caution": "Some of these results are doubtful; see the notes after them.", "values": {"host_band_gap_eV": 2.6, "stable_charges": [1, -1], "transition_levels": [{"charges": "+1/-1", "above_valence_band_eV": 1.9, "below_conduction_band_eV": 0.7}], "formation_energy_with_fermi_level_at_valence_band_top_eV": {"+1": 0.21, "-1": 4.01, "-2": 7.03, "-3": 9.94}, "formation_energy_with_fermi_level_in_mid_gap_eV": 1.51, "growth_for_these_energies": {"favours_the_defect": "most", "chemical_potentials_from_elements_at_0_K_eV": {"F": -4.67, "Te": -0.31}, "in_equilibrium_with": ["the phases into which the crystal would decompose, in its place", "elemental Ag", "solid Ag₂Te from our own calculations", "solid Al₂S₃ from the Materials Project", "solid AlF₃ from the Materials Project", "solid AgAlS₂ from the Materials Project"]}}, "structure": {"cell": {"a": 12.043, "b": 5.796, "c": 6.028, "beta": 117.45}, "sites": [["Ag", "4c", 0.1412, 0, 0.8708], ["Al", "4c", 0.1313, 0.544, 0.3967], ["Te", "2a", 0, 0.3008, 0], ["S", "2b", 0, 0.7446, 0.5], ["S", "4c", 0.2496, 0.2874, 0.6989]], "relaxed_in": "r²SCAN", "starting_structure": "a calculated one from the Open Quantum Materials Database"}, "ground_state": {"method": "r²SCAN", "program": "our DFT code", "energy_above_hull_meV_per_atom": 49, "magnetic_order": "none"}, "notes_on_the_results": {"notes": ["Aligned by the mean electrostatic potential, HSE06's valence-band top lies 0.45 eV below r²SCAN's, and its conduction-band bottom 0.09 eV above r²SCAN's, whose gap is 2.06 eV with the supercell's settings. These values leave out spin–orbit coupling, which narrows the ground state's gap by 0.05 eV. Unless it is said below, a deep level stays put while those edges move, so its depth changes by that edge's shift.", "The level (+1/−1) takes more than one electron at once (negative U), and there the charge 0 lies 0.48 eV higher with its electron self-trapped (and its self-interaction taken out).", "At a charge of +1, it has 2 Al at 1.88 Å, where Te had 2 Al at 2.59 Å and 2 Ag at 2.79 Å (of which 2 Ag are now 4.12 Å away), and lies 1.1 Å off the site. At a charge of −1, it has 1 Al at 1.68 Å and 2 Ag at 2.64 to 2.84 Å, where Te had 2 Al at 2.59 Å and 2 Ag at 2.79 Å (of which 1 Al is now 3.44 Å away), and lies 1.2 Å off the site, and 2 Ag atoms have moved 1.5 to 1.7 Å off their sites.", "At a charge of −3 it or the atoms near it can rearrange, but the best such structure that was found misses being stable by 0.73 eV where it comes nearest: it has 2 Al at 1.86 Å, where Te had 2 Al at 2.59 Å and 2 Ag at 2.79 Å (of which 2 Ag are now 3.01 to 3.31 Å away), and lies 2.1 Å off the site, and 2 Ag atoms have moved 1.4 to 1.7 Å towards the defect's site.", "These energies put the crystal 49 meV per atom above its competing phases of other formulas, so it is taken as level with them, which narrows the chemical potentials' range or fixes them.", "The following capture's numbers are only for information, and aren't settled, since one of its two states is never stable. At a charge of 0 the defect can capture a hole from the valence-band top, which frees 2.38 eV. The atoms then move, by 9.8 amu^½ Å in mass-weighted distance, and give 1.12 eV to phonons, so the emission peaks at 1.26 eV. Of that relaxation, 0.11 eV is the correction for the cell's size, mostly for the ions' polarisation beyond it. The motion and its forces are only those within the cell. By the forces that set off that motion, the phonons' mean energy is 30 meV, and so the Huang–Rhys factor is 37. That makes the band 0.43 eV wide at half its height in the cold, and 0.60 eV at 300 K. The two states' parabolas cross 0.36 eV up, which is the classical barrier to capture without light. Any error in HSE06's gap passes into these energies. This capture is at the level (+1/0), 2.38 eV above the valence-band top and 0.22 eV below the conduction-band bottom. That isn't among the levels above, since the state at a charge of 0 misses being stable by 0.48 eV where it comes nearest. In that state the electron traps itself. 30% of its orbital is on one Al, with 15% on one S and 7% on one F nearby. The Al's bond to F, of 1.87 Å, lengthens by 0.30 Å, and its 3 bonds to S, of 2.24 to 2.28 Å, lengthen by 0.10 Å. The Al moves 0.35 Å relative to those neighbours.", "At a charge of −1 and −3 at least one starting structure didn't settle, or rearranged the whole cell, and is left out.", "With the Fermi level at the valence-band top, the formation energy is 2.59 eV at a charge of 0. By these runs that charge is never stable.", "The size correction reaches 2.3 eV, so the energy at a charge of −3 is less sure. Only the nearest neighbours are listed, so longer bonds may be left out. HSE06 often makes so wide a gap too narrow, by a few tenths of an eV or, in the widest, by over 2 eV, so levels may lie further from one edge or both than is given, and one just inside the true gap may be missed. The edges' error also passes into the formation energies of charged states, and of those with a shallow or localised carrier."], "on_the_method": {"known_error": "Twenty donors' levels were 0.15 eV from measured ones on average, but the seven deeper than 0.1 eV were 0.4 off and the worst 1.4; formation energies were 0.5 eV off for Schottky and Frenkel pairs, nearly all in halides, and a like calculation of neutral oxygen vacancies was 0.8 eV off."}}, "run_times": {"this_property": ["Our DFT code, r²SCAN single point (8 atoms, 60 k-points): 9 s on 4 vCPUs (AMD EPYC).", "Our DFT code, HSE06 single point with band energies (8 atoms, 60 k-points, bands at 3 k-points): 64 s on 16 vCPUs (AMD EPYC).", "Our DFT code, r²SCAN single point with band energies (8 atoms, 5×5×5 k-mesh, bands at 4 k-points): 18 s on 4 vCPUs (AMD EPYC).", "Our DFT code, r²SCAN DFPT Γ-point phonons, permittivity and Born charges with their ground state (8 atoms, 96 k-points, further k-points of its own for the field's response): 30 s on 16 vCPUs (AMD EPYC).", "pydefect, finite-size charge corrections, 25 runs: 2 to 4 s each on 4 vCPUs (AMD EPYC), summing to 55 s.", "Its runs, timed or not, include those on the perfect crystal, and any on an element, but not those behind its hull of competing phases."]}}